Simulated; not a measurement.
{"formula": "BaGeO3", "space_group": "P-62m", "property": "effective masses", "method": {"name": "r²SCAN without spin–orbit coupling or phonons, as the bare bands' conductivity masses, averaged over each edge's carriers at 300 K", "program": "The DFT code and BoltzTraP2 26.3.1", "known_error": "In our tests against HSE06 with spin–orbit coupling, r²SCAN's mean masses were 8% off for the electrons of 12 semiconductors and 13% off for the holes of nine, which were mostly too light."}, "notes": ["A carrier's mass is the harmonic mean over directions.", "The distance to the next band is the least at one k-point, among the states within 0.1 eV of the edge.", "The remaining notes are on the crystal's structure and ground state.", "The gap in r²SCAN is typically 20 to 30% too narrow, by our tests."], "caution": "The crystal's structure or ground state is in some doubt; see the notes after the results.", "structure": {"cell": {"a": 7.327, "c": 5.81}, "sites": [["Ba", "3f", 0.3365, 0, 0], ["Ge", "3g", 0.7412, 0, 0.5], ["O", "3g", 0.229, 0, 0.5], ["O", "6i", 0.6428, 0, 0.2316]], "relaxed_in": "r²SCAN", "starting_structure": "a calculated one from the Alexandria database"}, "values": {"electron_mass_mₑ": 0.43, "electron_masses_by_direction_mₑ": {"in the ab plane": 0.43, "along c": 0.44}, "electron_density_of_states_mass_mₑ": 0.43, "effective_density_of_conduction_states_at_300_K_per_cm3": 7e+18, "conduction_bottom_at": "Γ", "distance_to_the_next_conduction_band_eV": 1.29, "hole_mass_mₑ": 2.6, "hole_masses_by_direction_mₑ": {"in the ab plane": 15, "along c": 0.97}, "hole_density_of_states_mass_mₑ": 7.4, "effective_density_of_valence_states_at_300_K_per_cm3": 5e+20, "valence_top_at": "Γ", "distance_to_the_next_valence_band_eV": 0.0}, "ground_state": {"method": "r²SCAN", "program": "dft", "energy_above_hull_meV_per_atom": 77, "magnetic_order": "none"}, "notes_on_the_results": {"notes": ["Two bands meet at the valence top, to within 5 meV.", "The remaining notes are on the crystal's structure and ground state.", "The crystal lies 77 meV per atom above another structure of this formula, one from OQMD in space group C2/c.", "Another structure of this formula, one from the Materials Project in space group P2_12_12_1, lies 62 meV per atom below the crystal."]}, "run_times": {"this_property": ["r²SCAN single point with band energies (15 atoms, 4×4×4 k-mesh, bands at 28 k-points): 18 s on 4 vCPUs (AMD EPYC).", "r²SCAN single point with band energies, 4 runs (15 atoms, 4×4×4 k-mesh): from 14 s (bands at 90 k-points) to 29 s (bands at 320 k-points) on 16 vCPUs (AMD EPYC), summing to 83 s.", "BoltzTraP2, band interpolation and Boltzmann transport (15 atoms, 8 bands, 288 irreducible k-points): 6 s on 4 vCPUs (AMD EPYC).", "Together these used 24 vCPU-minutes."]}}